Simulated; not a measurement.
{"formula": "NiPd4Cu", "space_group": "P4/mmm", "property": "plasma frequency and Fermi velocity", "method": {"name": "r²SCAN", "program": "The DFT code and BoltzTraP2 26.3.1", "known_error": "In our tests on 28 metals, its plasma frequencies missed the measured ones by 13% in the median and were mostly too high, most of all in the magnets Fe and FeSn, at 1.7 and 2.6 times the measured."}, "notes": ["BoltzTraP2 interpolated the bands from 598 irreducible k-points. The sums over the Fermi surface are at 300 K, without spin–orbit coupling. The plasma frequency is Drude's, unscreened. All electrons are taken to have one mean free path λ, which isn't calculated. Correlations that make electrons heavier are left out.", "These are the figures of the magnetic order that is given, and can change much with that order.", "The remaining notes are on the crystal's structure and ground state.", "r²SCAN can give a metal moments that are too large, or that the real one lacks, and can choose the wrong order."], "caution": "The crystal's structure or ground state is in some doubt; see the notes after the results.", "values": {"plasma_frequency_eV": 6.24, "rms_fermi_velocity_1e5_m_per_s": 5.62, "resistivity_times_mean_free_path_1e-16_ohm_m2": 8.48, "lowest_plasma_frequency_eV": 5.63, "highest_plasma_frequency_eV": 6.53, "resistivity_times_mean_free_path_along_best_axis_1e-16_ohm_m2": 7.43, "resistivity_times_mean_free_path_along_worst_axis_1e-16_ohm_m2": 11.8, "spin_polarisation_of_current_percent": 20}, "structure": {"cell": {"a": 2.746, "c": 10.915}, "sites": [["Ni", "1a", 0, 0, 0], ["Pd", "2g", 0, 0, 0.3396], ["Pd", "2h", 0.5, 0.5, 0.1548], ["Cu", "1d", 0.5, 0.5, 0.5]], "relaxed_in": "r²SCAN", "starting_structure": "a calculated one from the Alexandria database"}, "ground_state": {"method": "r²SCAN", "program": "dft", "energy_above_hull_meV_per_atom": 2, "magnetic_order": "ferromagnetic", "kind_of_order_is_decided_in_this_method": false}, "notes_on_the_results": {"notes": ["The plasma frequency is 6.53 eV in the ab plane and 5.63 along c, with a root mean square of 6.24.", "The resistivity times λ is 7.43 × 10⁻¹⁶ Ω m² in the ab plane and 11.8 along c, with a harmonic mean of 8.48.", "The mean plasma frequency is 4.84 eV for the majority spin and 3.94 eV for the minority spin, which add in squares. In these sums the two spins have 0.16 and 0.48 states per eV and atom, with root-mean-square velocities of 8.68 and 4.11 × 10⁵ m/s. With one relaxation time, the current's spin polarisation is 20%, in favour of the majority spin.", "The remaining notes are on the crystal's structure and ground state.", "The magnetic order is undecided, since the lowest states are too close to rank with confidence."]}, "run_times": {"this_property": ["r²SCAN single point with band energies, 6 runs (6 atoms, 1,296 k-points, spin-polarised): from 11 s (bands at 98 k-points) to 21 s (bands at 320 k-points) on 16 vCPUs (AMD EPYC), summing to 97 s.", "BoltzTraP2, band interpolation and Boltzmann transport, 3 runs (6 atoms, 24 bands): from 42 s (98 irreducible k-points) to 49 s (598 irreducible k-points) on 4 vCPUs (AMD EPYC), summing to 2.2 min.", "Together these used 35 vCPU-minutes."]}}